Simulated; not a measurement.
{"formula": "Ca3Zr2SnN6", "space_group": "C2/m", "property": "effective masses", "method": {"name": "r²SCAN without spin–orbit coupling or phonons, as the bare bands' conductivity masses, averaged over each edge's carriers at 300 K", "program": "The DFT code and BoltzTraP2 26.3.1", "known_error": "In our tests against HSE06 with spin–orbit coupling, r²SCAN's mean masses were 8% off for the electrons of 12 semiconductors and 13% off for the holes of nine, which were mostly too light."}, "notes": ["A carrier's mass is the harmonic mean over directions.", "The distance to the next band is the least at one k-point, among the states within 0.1 eV of the edge.", "Spin–orbit coupling on its heavy atoms can change the masses markedly.", "Coordinates of k are in the reciprocal axes of the conventional cell.", "The remaining notes are on the crystal's structure and ground state.", "The gap in r²SCAN is typically 20 to 30% too narrow, by our tests."], "structure": {"cell": {"a": 5.729, "b": 9.921, "c": 5.914, "beta": 108.83}, "sites": [["Ca", "2a", 0, 0, 0], ["Ca", "4g", 0, 0.3338, 0], ["Zr", "4h", 0, 0.1669, 0.5], ["Sn", "2d", 0, 0.5, 0.5], ["N", "4i", 0.235, 0, 0.7184], ["N", "8j", 0.2413, 0.3311, 0.7174]], "relaxed_in": "r²SCAN", "starting_structure": "a calculated one from the Alexandria database"}, "values": {"electron_mass_mₑ": 0.46, "electron_masses_by_direction_mₑ": {"along b": 0.29, "at 4° from [101]": 0.44, "at 6° from [10−1]": 1.1}, "electron_density_of_states_mass_mₑ": 0.71, "effective_density_of_conduction_states_at_300_K_per_cm3": 1.5e+19, "conduction_bottom_at": "zone-boundary point k = (0, 1, 0)", "distance_to_the_next_conduction_band_eV": 1.04, "hole_mass_mₑ": 0.93, "hole_masses_by_direction_mₑ": {"at 14° from a": 0.81, "along b": 0.88, "at 14° from the normal to the ab plane": 1.2}, "hole_density_of_states_mass_mₑ": 1.3, "effective_density_of_valence_states_at_300_K_per_cm3": 3.8e+19, "valence_top_at": "Γ", "distance_to_the_next_valence_band_eV": 0.0}, "ground_state": {"method": "r²SCAN", "program": "dft", "energy_above_hull_meV_per_atom": 48, "magnetic_order": "none"}, "run_times": {"this_property": ["r²SCAN single point with band energies (12 atoms, 63 k-points, bands at 100 k-points): 26 s on 4 vCPUs (AMD EPYC).", "r²SCAN single point with band energies, 4 runs (12 atoms, 63 k-points): from 13 s (bands at 260 k-points) to 14 s (bands at 320 k-points) on 16 vCPUs (AMD EPYC), summing to 55 s.", "BoltzTraP2, band interpolation and Boltzmann transport (12 atoms, 4 bands, 609 irreducible k-points): 11 s on 4 vCPUs (AMD EPYC).", "Together these used 17 vCPU-minutes."]}}